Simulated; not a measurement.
{"formula": "MgAuGa", "space_group": "P-62m", "property": "plasma frequency and Fermi velocity", "method": {"name": "r²SCAN", "program": "The DFT code and BoltzTraP2 26.3.1", "known_error": "In our tests on 28 metals, its plasma frequencies missed the measured ones by 13% in the median and were mostly too high, most of all in the magnets Fe and FeSn, at 1.7 and 2.6 times the measured."}, "notes": ["BoltzTraP2 interpolated the bands from 294 irreducible k-points. The sums over the Fermi surface are at 300 K, without spin–orbit coupling. The plasma frequency is Drude's, unscreened. All electrons are taken to have one mean free path λ, which isn't calculated. Correlations that make electrons heavier are left out."], "values": {"plasma_frequency_eV": 5.8, "rms_fermi_velocity_1e5_m_per_s": 9.23, "resistivity_times_mean_free_path_1e-16_ohm_m2": 14.5, "lowest_plasma_frequency_eV": 5.53, "highest_plasma_frequency_eV": 6.31, "resistivity_times_mean_free_path_along_best_axis_1e-16_ohm_m2": 12.3, "resistivity_times_mean_free_path_along_worst_axis_1e-16_ohm_m2": 16.0}, "structure": {"cell": {"a": 7.351, "c": 3.4}, "sites": [["Mg", "3f", 0.3829, 0, 0], ["Au", "1a", 0, 0, 0], ["Au", "2d", "1/3", "2/3", 0.5], ["Ga", "3g", 0.7182, 0, 0.5]], "relaxed_in": "r²SCAN", "starting_structure": "a measured one from the Crystallography Open Database"}, "ground_state": {"method": "r²SCAN", "program": "dft", "energy_above_hull_meV_per_atom": 0, "magnetic_order": "none"}, "notes_on_the_results": {"notes": ["The plasma frequency is 5.53 eV in the ab plane and 6.31 along c, with a root mean square of 5.80.", "The resistivity times λ is 16.0 × 10⁻¹⁶ Ω m² in the ab plane and 12.3 along c, with a harmonic mean of 14.5."]}, "run_times": {"this_property": ["r²SCAN single point with band energies, 2 runs (9 atoms, 324 k-points): 17 s (bands at 64 k-points) and 23 s (bands at 120 k-points) on 4 vCPUs (AMD EPYC).", "r²SCAN single point with band energies, 3 runs (9 atoms, 324 k-points): from 14 s (bands at 320 k-points) to 23 s (bands at 294 k-points) on 16 vCPUs, summing to 59 s.", "BoltzTraP2, band interpolation and Boltzmann transport, 3 runs (9 atoms): from 8 s (5 bands, 64 irreducible k-points) to 17 s (6 bands, 294 irreducible k-points) on 4 vCPUs (AMD EPYC), summing to 34 s.", "Together these used 21 vCPU-minutes."]}}